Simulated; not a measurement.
{"formula": "RhGe", "space_group": "Pnma", "property": "surface energy and work function", "of": {"face": "(1 0 1)", "termination": "Ge, with Ge at 0.56 Å and 2 Rh at 0.72 Å beneath it as cut"}, "method": {"name": "r²SCAN on a slab", "program": "dft", "known_error": "In our r²SCAN tests, work functions were 0.2 eV too low on average and up to 0.7 (37 faces of 16 crystals), and five elements' mean surface energies within 21% of measurement; compounds' are untested."}, "notes": ["The surface stress is rough: in our test on one face of a metal, it went from 0.8 to 1.9 N/m with the mesh and the thickness.", "The cut breaks 21.0 Rh–Ge (2.49 to 2.56 Å) and 7.0 Rh–Rh (2.89 Å) bonds per nm², for the two new faces together.", "The slab is bare and stoichiometric. A learned potential (PET-OMat) chose its cut and starting positions, from which r²SCAN relaxed it. A reconstruction may have been missed, and no other thickness was tried."], "structure": {"cell": {"a": 5.654, "b": 3.334, "c": 6.412}, "sites": [["Rh", "4c", 0.0043, 0.25, 0.204], ["Ge", "4c", 0.1925, 0.25, 0.5664]], "relaxed_in": "r²SCAN", "starting_structure": "a measured one from the Crystallography Open Database", "slab": {"atoms": 24, "thickness_A": 12.7, "surface_cell": {"a": 3.33, "b": 8.55, "gamma": 90.0}}}, "values": {"surface_energy_J_per_m2": 1.56, "work_function_eV": 4.86, "tensile_surface_stress_averaged_over_directions_N_per_m": 2.1, "outer_atoms_move_out_from_slab_middle_A": {"Ge": -0.1}}, "ground_state": {"method": "r²SCAN", "program": "dft", "energy_above_hull_meV_per_atom": 0, "magnetic_order": "none"}, "run_times": {"this_property": ["The learned potential PET-OMat, first guess at the structure, which DFT may not use (8 atoms): 9 s on 4 vCPUs (AMD EPYC).", "The learned potential PET-OMat, screening and relaxations of candidate slabs, 3 runs (at most 112 atoms): from 37 s (1 face) to 2.3 min (13 faces) on 16 vCPUs, summing to 3.6 min.", "r²SCAN relaxation in a fixed cell (32 atoms, 35 k-points, cell with vacuum, 4 steps): 53 s on 4 vCPUs (AMD EPYC 9R45).", "r²SCAN single point, 3 runs: from 58 s (8 atoms, 1,760 k-points) to 94 s (32 atoms, 80 k-points, cell with vacuum) on 4 vCPUs, summing to 3.5 min.", "r²SCAN relaxation in a fixed cell, 2 runs (cell with vacuum): 15 s (16 atoms, 77 k-points, 5 steps) and 26 s (24 atoms, 55 k-points, 4 steps) on 16 vCPUs (AMD EPYC).", "r²SCAN single point, 3 runs: from 14 s (8 atoms, 1,870 k-points) to 32 s (24 atoms, 119 k-points, cell with vacuum) on 16 vCPUs (AMD EPYC), summing to 67 s.", "Together these used 1.7 vCPU-hours.", "These runs were for 3 cuts of its faces together."]}}